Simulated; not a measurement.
{"formula": "Sr2Co2CP2", "space_group": "C2/m", "property": "relaxed structure and formation energy", "method": {"name": "r²SCAN", "program": "dft", "known_error": "On magnetic metals in our tests, it missed measured formation enthalpies by 0.08 eV per atom and volumes by 2% on average. Its competing phases and elements may have used any of our builds. Put on one zero, their energies agreed within 0.13 meV per atom in nine of ten, but about one magnetic run in fifty ended in another state."}, "notes": ["A learned potential took the relaxation's first steps, and DFT finished it. No distortion of lower symmetry was looked for, except any that an order of spins or orbitals brings, so the crystal may be unstable against one.", "The hull is built from a list of measured and predicted phases of these elements, in the same method. Most of those were relaxed by a learned potential and then loosely by DFT, which in a few left the potential's cell as it was.", "In our tests the cohesive energies of 22 transition metals missed by 0.4 eV per atom on average, and a compound carries its elements' errors in proportion.", "The states at the Fermi level are averaged over about 0.1 eV.", "Our list of phases has no other structure of this formula, so none was compared.", "r²SCAN puts the magnetic metals Cr, Fe and Co too low in energy beside many of their compounds, so one that has been made can seem unstable, most of all where that element is among its competing phases. In our tests, the formation energies of CoSb, Co₂P, Zr₂Co, HfCo₂, FeGe, FeSi and Cr₃Si lay about 0.1 to 0.2 eV per atom above measured ones, but those of Pt's alloys with Cr or Fe (CrPt₃, FePt, FePt₃ and Fe₃Pt) lay about as far below.", "r²SCAN can give a metal moments that are too large, or that the real one lacks, and can choose the wrong order."], "caution": "Some of these results are doubtful; see the notes after them.", "structure": {"cell": {"a": 10.843, "b": 3.873, "c": 7.032, "beta": 124.28}, "sites": [["Sr", "4i", 0.4416, 0, 0.6813], ["Co", "4i", 0.1811, 0, 0.0666], ["C", "2a", 0, 0, 0], ["P", "4i", 0.1988, 0, 0.7627]], "relaxed_in": "r²SCAN", "before_relaxation": {"source": "a calculated one from the Alexandria database", "space_group": "C2/m", "cell": {"a": 10.906, "b": 3.903, "c": 7.064, "beta": 124.83}, "sites": [["Sr", "4i", 0.4412, 0, 0.6821], ["Co", "4i", 0.1821, 0, 0.0676], ["C", "2a", 0, 0, 0], ["P", "4i", 0.1981, 0, 0.7618]]}}, "values": {"formation_energy_eV_per_atom": -0.624, "energy_above_hull_meV_per_atom": 136, "cohesive_energy_eV_per_atom": 4.54, "band_gap_eV": 0.0, "states_at_fermi_level_per_eV_per_atom": 0.43, "unenhanced_sommerfeld_coefficient_mJ_per_K2_per_mol_of_atoms": 1.01, "density_g_per_cm3": 5.0, "volume_Å3_per_atom": 17.43, "magnetic_order": "antiferromagnetic", "kind_of_order_is_decided_in_this_method": true, "net_moment_μB_per_formula_unit": 0.0, "dimensions_of_bonding": 3, "is_polar": false, "nearest_neighbours_Å": {"Co–C": 1.74, "Co–P": 2.25, "Sr–C": 2.75}, "neighbours": {"Sr": "2 C at 2.75 Å, 5 P (1 at 2.99, 2 at 3.17 and 2 at 3.23 Å) and 2 Co at 3.15 Å [1 more P at 3.65 Å]", "Co": "1 C at 1.74 Å and 3 P (1 at 2.25 and 2 at 2.26 Å) [CoCP₃ tetrahedron, angles 100 to 118°]", "C": "2 Co at 1.74 Å (180° apart) and 4 Sr at 2.75 Å", "P": "3 Co (1 at 2.25 and 2 at 2.26 Å) and 5 Sr (1 at 2.99, 2 at 3.17 and 2 at 3.23 Å)"}, "shortest_distances_of_other_pairs_Å": {"Co–Co": 2.9, "Sr–Sr": 3.43}, "lowest_mixture_of_other_formulas": [{"formula": "Sr5P4", "space_group": "Cmce", "share_of_atoms": 0.321, "formation_energy_eV_per_atom": -1.285, "structure_is_by_analogy": true}, {"formula": "SrCo2P2", "space_group": "I4/mmm", "share_of_atoms": 0.298, "formation_energy_eV_per_atom": -0.845, "structure_is_from": "the Materials Project"}, {"formula": "Sr2C6P", "space_group": "P-3m1", "share_of_atoms": 0.214, "formation_energy_eV_per_atom": -0.444, "structure_is_from": "our own calculations"}, {"formula": "Co", "share_of_atoms": 0.167}], "energy_above_that_mixture_meV_per_atom": 136}, "notes_on_the_results": {"notes": ["Through its 2 C and 5 P, Sr shares faces with 3 Sr, edges with 5 Sr and 6 Co, and corners with 6 Sr and 7 Co. Through its 1 C and 3 P, Co shares edges with 6 Sr and 2 Co, and corners with 7 Sr and 3 Co (Co–C/P–Co 118 to 180°).", "The formation energy is relative to fcc Sr (ferromagnetic in r²SCAN, unlike the real metal; the moments lower that metal by about 8 meV per Sr atom), ferromagnetic fcc Co (lower in r²SCAN than its usual form), graphite and black P (measured enthalpies usually start from red P or else from white P, which lies higher).", "In its magnetic order, a distortion strains the crystal by up to 0.3% and shifts atoms by up to 0.01 Å, which is averaged out in the structure that is given."]}, "run_times": {"relaxation_and_ground_state": ["The learned potential PET-OMat, first guess at the structure, which DFT may not use (7 atoms): 13 s on 4 vCPUs (Intel Xeon).", "r²SCAN single point, 8 runs (7 atoms): from 13 s (288 k-points, light settings) to 27 s (300 k-points, spin-polarised, light settings) on 4 vCPUs (Intel Xeon), summing to 3.1 min.", "r²SCAN single point, 16 runs (spin-polarised): from 10 s (14 atoms, 144 k-points, light settings) to 72 s (14 atoms, 576 k-points) on 16 vCPUs (Intel Xeon), summing to 6.6 min.", "r²SCAN relaxation, 3 runs (spin-polarised): from 17 s (7 atoms, 360 k-points, 4 steps) to 87 s (14 atoms, 576 k-points, 4 steps) on 16 vCPUs (Intel Xeon), summing to 2.3 min.", "r²SCAN single point (7 atoms, 288 k-points, spin-polarised, light settings): 3.1 min on 4 vCPUs (Intel Xeon).", "r²SCAN single point with band energies (14 atoms, 576 k-points, bands at 482 k-points, spin-polarised): 2.0 min on 16 vCPUs (Intel Xeon).", "Together these used 3.3 vCPU-hours."]}}